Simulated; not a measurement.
{"material": "Sr(001) on Mo₂C(110) (ζ-Fe₂N structure)", "family": "metal films on conducting carbides and nitrides", "design": {"metal": "Sr(001)", "substrate": "Mo2C(110)"}, "interface": "Sr(001) on Mo₂C(110) (ζ-Fe₂N structure)", "metal_structure": "fcc", "model": "A clean film on a clean face, at 0 K. It is strained to a common cell with at least six of its atoms to a layer, and never to a smaller one or a multiple of that, even where the two lattices match, so it usually meets the face at many different sites. The work of adhesion is the work to part them, or twice the metal's surface energy if that is less. The contact angle follows from it by the Young–Dupré equation.", "method": "r²SCAN+rVV10 with PAW at 450 eV, in the DFT code. The learned potential PET-MAD searched for the face's reconstruction and the film's placing, and DFT relaxed the lowest that it found, with the ceramic's lower half held and the film's outer layers rigid. There is no dipole correction. Each material's crystal and surface energy, and an insulator's band edges, were calculated once beforehand, and aren't among this design's timed runs.", "check_against_measurements": {"summary": "The work of adhesion was compared with published wetting, mostly read at second hand (Samsonov 1980, Xiao 1996, Nicholas 1998, Frage 2002, and others). Nearly all is of liquid drops, whose works were divided by 0.78, the median ratio of the liquids' measured tensions to the calculated surface energies. Only six pairs on these crystals were scored, too few for a verdict. Changes between Ag, Cu, Co and Ni on TiN were 0.89 J/m² off, against 1.68 for predicting none. The one change of substrate was 2.7 J/m² off, against a single doubtful angle for Co on ZrN, so the least change is supported only for a change of metal. On TiN and TiC, Ag, Cu, Co and Sn came out 0.5 to 1.2 J/m² too high. Pairs that reacted in the laboratory or were disputed were left out, though some are allowed here, such as Co on TiC. The angle was not scored, and the height is unchecked. Those six are all on the rock salt structure. Two that were found later, Cu on Mo₂C and Ag on Ti₂SnC, were missed by 0.1 and 0.2 J/m². The second was calculated to wet fully, so its value is just twice silver's surface energy. The other structures are unchecked, as are films of Sb, Bi and compounds.", "properties": {"work of adhesion": {"bar": "missed, with an error in a change of 1.30 J/m² where at most 0.45 was allowed, on 4 independent changes where 8 were needed", "least_change_taken_as_resolved": "1.5 J/m²"}}}, "known_limit": "The work to part is the strained film's, while the metal's surface energy is the unstrained one. The contact angle, the cap on the work of adhesion and any interface energy therefore mix the two, and may be biased where the strain changes the film's area by over 5%, as it does in this cell. The size of that bias wasn't calculated.", "warnings": ["To fit the cell, the film is strained by over 7% in one direction, far more than a thick film would hold. The work to part is that strained film's, while the metal's surface energy, which sets the contact angle and caps the work of adhesion, is the unstrained one."], "caution": "Some of these results are doubtful; see the notes after them.", "work_of_adhesion_J_per_m2": 0.84, "work_to_part_J_per_m2": 2.15, "work_to_part_before_sides_relax_J_per_m2": 2.42, "work_to_part_by_PET_MAD_J_per_m2": 1.78, "given_back_as_sides_relax_J_per_m2": {"film": 0.18, "ceramic": 0.09}, "contact_angle_degrees": 0, "metal_surface_energy_J_per_m2": 0.42, "ceramic_surface_energy_mean_of_both_faces_J_per_m2": 3.33, "first_layer_above_highest_ceramic_atom_angstrom": 1.98, "first_layer_to_nearest_ceramic_atom": {"Sr–Mo": {"least_angstrom": 3.13, "mean_angstrom": 3.22, "film_atoms": 7, "film_atoms_near_the_least": 7, "near_means_within_angstrom": 0.35}, "Sr–C": {"least_angstrom": 2.7, "mean_angstrom": 2.95, "film_atoms": 7, "film_atoms_near_the_least": 6, "near_means_within_angstrom": 0.35}}, "in_the_top_angstrom_of_a_cell_of_the_bare_face": "4 Mo and 2 C", "area_angstrom2": 119.5, "film_principal_strains": [0.0147, -0.0854], "angle_as_laid_between_film_shortest_in_plane_bond_and_face_shortest_repeat_degrees": 30.5, "k_mesh": [3, 2, 1], "crystals": ["Mo₂C is indexed in Pbcn, with a = 4.718 Å, b = 6.040 Å, c = 5.197 Å, as DFT relaxed it. It started from the Materials Project's entry mp-1552, which PET-MAD relaxed first."], "structure_relaxed_by_PET_MAD": {"cell_angstrom": [[-7.664, 5.197, 0.0], [-7.664, -10.395, 0.0], [0.0, 0.0, 32.48]], "elements": ["Mo", "Mo", "Mo", "Mo", "Mo", "Mo", "Mo", "Mo", "Mo", "Mo", "Mo", "Mo", "C", "C", "C", "C", "C", "C", "C", "C", "C", "C", "C", "C", "Mo", "Mo", "Mo", "Mo", "Mo", "Mo", "Mo", "Mo", "Mo", "Mo", "Mo", "Mo", "Mo", "Mo", "Mo", "Mo", "Mo", "Mo", "Mo", "Mo", "Mo", "Mo", "Mo", "Mo", "C", "C", "C", "C", "C", "C", "C", "C", "C", "C", "C", "C", "Mo", "Mo", "Mo", "Mo", "Mo", "Mo", "Mo", "Mo", "Mo", "Mo", "Mo", "Mo", "Mo", "Mo", "Mo", "Mo", "Mo", "Mo", "Mo", "Mo", "Mo", "Mo", "Mo", "Mo", "C", "C", "C", "C", "C", "C", "C", "C", "C", "C", "C", "C", "Mo", "Mo", "Mo", "Mo", "Mo", "Mo", "Mo", "Mo", "Mo", "Mo", "Mo", "Mo", "Sr", "Sr", "Sr", "Sr", "Sr", "Sr", "Sr", "Sr", "Sr", "Sr", "Sr", "Sr", "Sr", "Sr", "Sr", "Sr", "Sr", "Sr", "Sr", "Sr", "Sr", "Sr", "Sr", "Sr", "Sr", "Sr", "Sr", "Sr"], "positions_angstrom": [[-11.03, -2.988, 5.5], [-3.366, 2.209, 5.5], [-3.366, -2.988, 5.5], [-14.864, -4.809, 5.5], [-7.199, 0.388, 5.5], [-7.199, -4.809, 5.5], [-8.489, -2.085, 6.356], [-8.489, -7.283, 6.356], [-8.489, 3.112, 6.356], [-4.656, -5.712, 6.356], [-12.32, -5.712, 6.356], [-4.656, -0.514, 6.356], [-10.36, -1.188, 5.951], [-10.36, -6.386, 5.951], [-2.696, -1.188, 5.951], [-6.528, -6.607, 5.952], [-6.528, 3.788, 5.952], [-6.528, -1.41, 5.952], [-7.717, -3.892, 7.166], [-7.717, -9.089, 7.166], [-7.717, 1.306, 7.166], [-11.549, -3.905, 7.166], [-3.885, 1.293, 7.166], [-3.885, -3.905, 7.166], [-9.634, -4.823, 7.127], [-1.97, 0.374, 7.127], [-9.634, 0.374, 7.127], [-13.467, -2.974, 7.127], [-5.802, 2.224, 7.127], [-5.802, -2.974, 7.127], [-6.932, -5.63, 8.102], [-14.597, -5.63, 8.102], [-6.932, -0.432, 8.102], [-10.766, -2.167, 8.102], [-10.766, -7.365, 8.102], [-3.101, -2.167, 8.102], [-8.235, -2.992, 8.992], [-8.235, -8.189, 8.992], [-8.235, 2.206, 8.992], [-12.068, -4.805, 8.992], [-4.404, 0.393, 8.992], [-4.404, -4.805, 8.992], [-5.556, -7.382, 9.909], [-5.556, 3.013, 9.909], [-5.556, -2.185, 9.909], [-9.388, -0.414, 9.909], [-9.388, -5.612, 9.909], [-1.724, -0.414, 9.909], [-7.485, -6.497, 9.95], [-7.485, 3.898, 9.95], [-7.485, -1.299, 9.95], [-11.317, -1.299, 9.95], [-11.317, -6.497, 9.95], [-3.652, -1.299, 9.95], [-12.487, -3.898, 10.845], [-4.823, 1.294, 10.854], [-4.819, -3.9, 10.863], [-8.644, -3.886, 10.853], [-8.647, -9.09, 10.849], [-8.648, 1.306, 10.858], [-14.413, -4.798, 10.91], [-6.75, 0.403, 10.904], [-6.741, -4.788, 10.9], [-10.571, -3.007, 10.894], [-10.573, -8.215, 10.885], [-2.91, -3.015, 10.888], [-11.721, -0.396, 11.811], [-11.712, -5.579, 11.796], [-4.081, -0.407, 11.798], [-7.882, -2.196, 11.831], [-7.887, -7.4, 11.814], [-7.916, 3.002, 11.834], [-12.979, -3.031, 12.702], [-5.343, 2.167, 12.697], [-5.321, -3.032, 12.728], [-9.134, -4.748, 12.712], [-1.438, 0.435, 12.727], [-9.123, 0.432, 12.728], [-6.436, -5.561, 13.721], [-14.157, -5.601, 13.689], [-6.442, -0.373, 13.773], [-10.288, -2.215, 13.686], [-10.259, -7.416, 13.655], [-2.632, -2.253, 13.654], [-12.202, -1.287, 13.656], [-12.242, -6.499, 13.591], [-4.552, -1.294, 13.65], [-8.361, -1.316, 13.694], [-8.353, -6.48, 13.666], [-8.402, 3.903, 13.744], [-9.596, -3.786, 14.777], [-9.511, -8.997, 14.76], [-9.533, 1.396, 14.766], [-13.419, -4.045, 14.766], [-5.688, 1.291, 14.742], [-5.701, -3.946, 14.787], [-7.616, -3.091, 14.575], [-7.581, -8.242, 14.494], [-7.575, 2.141, 14.571], [-11.454, -4.739, 14.442], [-3.749, 0.478, 14.444], [-3.748, -4.732, 14.519], [-8.852, -0.37, 15.362], [-8.85, -5.526, 15.339], [-1.528, -0.433, 15.406], [-12.672, -2.303, 15.314], [-4.751, 2.967, 15.318], [-4.886, -2.238, 15.386], [-5.203, 0.576, 17.353], [-7.54, -1.996, 17.799], [-10.64, -3.612, 17.388], [-14.144, -5.46, 17.117], [-9.874, 2.108, 17.392], [-5.976, -5.26, 17.24], [-9.441, -7.894, 17.335], [-1.824, -0.13, 20.647], [-5.053, -2.431, 20.885], [-8.403, -4.684, 20.869], [-11.747, -6.797, 20.749], [-7.34, 1.364, 20.859], [-10.57, -0.902, 20.741], [-13.866, -3.069, 20.756], [-4.566, 0.594, 23.948], [-7.851, -1.633, 23.948], [-11.136, -3.861, 23.948], [-14.421, -6.088, 23.948], [-10.041, 2.079, 23.948], [-5.662, -5.346, 23.948], [-8.946, -7.573, 23.948], [-1.829, -0.148, 26.98], [-5.114, -2.376, 26.98], [-8.399, -4.603, 26.98], [-11.684, -6.831, 26.98], [-7.304, 1.337, 26.98], [-10.589, -0.891, 26.98], [-13.873, -3.118, 26.98]]}, "structure_relaxed_by_DFT": {"cell_angstrom": [[-7.664, 5.197, 0.0], [-7.664, -10.395, 0.0], [0.0, 0.0, 32.48]], "elements": ["Mo", "Mo", "Mo", "Mo", "Mo", "Mo", "Mo", "Mo", "Mo", "Mo", "Mo", "Mo", "C", "C", "C", "C", "C", "C", "C", "C", "C", "C", "C", "C", "Mo", "Mo", "Mo", "Mo", "Mo", "Mo", "Mo", "Mo", "Mo", "Mo", "Mo", "Mo", "Mo", "Mo", "Mo", "Mo", "Mo", "Mo", "Mo", "Mo", "Mo", "Mo", "Mo", "Mo", "C", "C", "C", "C", "C", "C", "C", "C", "C", "C", "C", "C", "Mo", "Mo", "Mo", "Mo", "Mo", "Mo", "Mo", "Mo", "Mo", "Mo", "Mo", "Mo", "Mo", "Mo", "Mo", "Mo", "Mo", "Mo", "Mo", "Mo", "Mo", "Mo", "Mo", "Mo", "C", "C", "C", "C", "C", "C", "C", "C", "C", "C", "C", "C", "Mo", "Mo", "Mo", "Mo", "Mo", "Mo", "Mo", "Mo", "Mo", "Mo", "Mo", "Mo", "Sr", "Sr", "Sr", "Sr", "Sr", "Sr", "Sr", "Sr", "Sr", "Sr", "Sr", "Sr", "Sr", "Sr", "Sr", "Sr", "Sr", "Sr", "Sr", "Sr", "Sr", "Sr", "Sr", "Sr", "Sr", "Sr", "Sr", "Sr"], "positions_angstrom": [[-11.03, -2.988, 5.5], [-3.366, 2.209, 5.5], [-3.366, -2.988, 5.5], [-14.864, -4.809, 5.5], [-7.199, 0.388, 5.5], [-7.199, -4.809, 5.5], [-8.489, -2.085, 6.356], [-8.489, -7.283, 6.356], [-8.489, 3.112, 6.356], [-4.656, -5.712, 6.356], [-12.32, -5.712, 6.356], [-4.656, -0.514, 6.356], [-10.36, -1.188, 5.951], [-10.36, -6.386, 5.951], [-2.696, -1.188, 5.951], [-6.528, -6.607, 5.952], [-6.528, 3.788, 5.952], [-6.528, -1.41, 5.952], [-7.717, -3.892, 7.166], [-7.717, -9.089, 7.166], [-7.717, 1.306, 7.166], [-11.549, -3.905, 7.166], [-3.885, 1.293, 7.166], [-3.885, -3.905, 7.166], [-9.634, -4.823, 7.127], [-1.97, 0.374, 7.127], [-9.634, 0.374, 7.127], [-13.467, -2.974, 7.127], [-5.802, 2.224, 7.127], [-5.802, -2.974, 7.127], [-6.932, -5.63, 8.102], [-14.597, -5.63, 8.102], [-6.932, -0.432, 8.102], [-10.766, -2.167, 8.102], [-10.766, -7.365, 8.102], [-3.101, -2.167, 8.102], [-8.235, -2.992, 8.992], [-8.235, -8.189, 8.992], [-8.235, 2.206, 8.992], [-12.068, -4.805, 8.992], [-4.404, 0.393, 8.992], [-4.404, -4.805, 8.992], [-5.556, -7.382, 9.909], [-5.556, 3.013, 9.909], [-5.556, -2.185, 9.909], [-9.388, -0.414, 9.909], [-9.388, -5.612, 9.909], [-1.724, -0.414, 9.909], [-7.485, -6.497, 9.95], [-7.485, 3.898, 9.95], [-7.485, -1.299, 9.95], [-11.317, -1.299, 9.95], [-11.317, -6.497, 9.95], [-3.652, -1.299, 9.95], [-12.473, -3.901, 10.86], [-4.814, 1.289, 10.877], [-4.812, -3.904, 10.873], [-8.637, -3.881, 10.873], [-8.64, -9.086, 10.86], [-8.644, 1.303, 10.874], [-14.409, -4.781, 10.876], [-6.748, 0.413, 10.883], [-6.744, -4.779, 10.878], [-10.576, -3.016, 10.878], [-10.576, -8.224, 10.86], [-2.916, -3.022, 10.881], [-11.717, -0.4, 11.81], [-11.716, -5.593, 11.794], [-4.067, -0.414, 11.809], [-7.889, -2.185, 11.828], [-7.883, -7.396, 11.804], [-7.895, 2.995, 11.818], [-13.038, -3.032, 12.694], [-5.396, 2.158, 12.705], [-5.372, -3.016, 12.711], [-9.197, -4.762, 12.698], [-1.532, 0.426, 12.693], [-9.18, 0.423, 12.723], [-6.494, -5.567, 13.66], [-14.189, -5.597, 13.652], [-6.505, -0.376, 13.746], [-10.348, -2.223, 13.671], [-10.311, -7.401, 13.612], [-2.686, -2.241, 13.667], [-12.251, -1.286, 13.645], [-12.268, -6.497, 13.585], [-4.587, -1.293, 13.667], [-8.419, -1.323, 13.682], [-8.402, -6.497, 13.642], [-8.435, 3.874, 13.662], [-9.641, -3.828, 14.76], [-9.613, -8.992, 14.72], [-9.593, 1.355, 14.76], [-13.455, -4.004, 14.746], [-5.756, 1.293, 14.761], [-5.775, -3.951, 14.768], [-7.675, -3.099, 14.573], [-7.651, -8.291, 14.485], [-7.646, 2.131, 14.581], [-11.506, -4.732, 14.463], [-3.804, 0.489, 14.496], [-3.823, -4.71, 14.513], [-8.922, -0.408, 15.379], [-8.854, -5.552, 15.335], [-1.343, -0.391, 15.339], [-12.766, -2.248, 15.328], [-4.842, 2.988, 15.327], [-5.052, -2.214, 15.395], [-5.445, 0.648, 17.368], [-7.562, -1.982, 17.897], [-10.606, -3.494, 17.326], [-14.076, -5.294, 17.14], [-9.975, 2.216, 17.315], [-5.953, -5.161, 17.298], [-9.63, -7.968, 17.271], [-1.862, -0.081, 20.522], [-5.053, -2.386, 20.709], [-8.463, -4.68, 20.721], [-11.831, -6.742, 20.528], [-7.426, 1.42, 20.75], [-10.63, -0.825, 20.547], [-13.911, -2.984, 20.544], [-4.613, 0.627, 23.755], [-7.898, -1.6, 23.755], [-11.182, -3.828, 23.755], [-14.467, -6.055, 23.755], [-10.087, 2.112, 23.755], [-5.708, -5.313, 23.755], [-8.992, -7.54, 23.755], [-1.876, -0.115, 26.788], [-5.16, -2.343, 26.788], [-8.445, -4.57, 26.788], [-11.73, -6.798, 26.788], [-7.35, 1.37, 26.788], [-10.635, -0.858, 26.788], [-13.92, -3.085, 26.788]]}, "work_of_adhesion_is_capped": "The calculated work to part is larger than the metal's own work of cohesion, so the work of adhesion is the latter. The work to part is the interface's, and a margin of under about 0.1 J/m² doesn't settle which would break first.", "notes_on_the_results": {"warnings": ["The first layer's atoms have moved sideways against one another by 0.6 Å in rms, so that layer has turned or rearranged under the rest of the film, and the results are for that structure. In PET-MAD this placing takes 1.78 J/m² to part, against a median of 1.78 for all 16."]}, "run_times": ["search of a film's placings with PET-MAD (136 atoms): 110 s on 16 vCPUs (Intel Xeon).", "r²SCAN+rVV10 relaxation of a slab, 5 runs (28 to 136 atoms): 35 to 569 s each on 16 vCPUs (AMD EPYC, Intel Xeon)."]}